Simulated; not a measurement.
{"formula": "LiCaAlF6", "space_group": "P-31c", "property": "the elastic constants, and the bulk, shear and Young's moduli", "method": {"name": "small strains, starting from the crystal as relaxed in r²SCAN", "program": "VASP 6.6.1", "run_in": "r²SCAN", "as_run": ["VASP strained the relaxed crystal, in r²SCAN."], "in_general": "The cell is strained slightly along each independent direction, its atoms are relaxed, and the elastic constants are read from the stresses, in the ground state's own method and magnetic order. The moduli are Hill's means for a dense polycrystal at 0 K. They say how a perfect crystal gives at first, and nothing of when it yields or breaks. Our DFT code, VASP or ABINIT gives the forces and stresses, and our own scripts fit the constants to them. Outside our DFT code they also relax the atoms, and they correct VASP's stress for its cutoff."}, "notes": ["VASP strained the relaxed crystal, in r²SCAN."], "caution": "Some of these results are doubtful; see the notes after them.", "structure": {"cell": {"a": 4.984, "c": 9.651}, "sites": [["Li", "2c", "1/3", "2/3", 0.25], ["Ca", "2b", 0, 0, 0], ["Al", "2d", "2/3", "1/3", 0.25], ["F", "12i", 0.0284, 0.3754, 0.6434]], "relaxed_in": "r²SCAN", "starting_structure": "a measured one from the Crystallography Open Database"}, "values": {"bulk_modulus_in_GPa": null, "shear_modulus_in_GPa": null, "Young's_modulus_in_GPa": null}, "notes_on_the_results": {"notes": ["Stiffness: no reliable result. Two cells with opposite strains lie on average 0.05 meV per atom lower than they would if their stress were linear in the strain, so the stresses give no reliable elastic constants. That happens where the atoms are about to shift off their places, and any strain of that kind tips them.", "A linear fit to the stresses all the same gives, in GPa, C₁₁ = 126, C₁₂ = 46.0, C₁₃ = 55.3, C₃₃ = 113, C₄₄ = 54.1, C₁₅ = 19.4 (atoms relaxed under strains of about 1%, x along a and y in the plane of a and b). Hill's mean of those gives a bulk modulus of 75.5 GPa and a shear modulus of 39.8 GPa. These numbers may be far off, and don't count as results."]}, "run_times": {"this_calculation": ["The learned potential PET-OMat, finite-difference Hessian to precondition DFT's relaxation, 5 runs (18 atoms): 10 to 14 s each on 4 vCPUs (AMD EPYC), summing to 59 s.", "VASP, r²SCAN relaxation in a fixed cell for the elastic constants, 5 runs (18 atoms, 108 k-points): from 3.0 min (2 steps) to 21 min (4 steps) on 16 vCPUs, summing to 55 min.", "Together these used 15 vCPU-hours."]}}